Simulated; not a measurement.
{"formula": "V3Cr8Al", "space_group": "P3m1", "property": "orbital make-up of the electronic states", "method": {"name": "r²SCAN, with Löwdin's projections of the states", "program": "our DFT code", "known_error": "In our tests on 61 crystals, our DFT code and VASP agreed within 0.05 eV on a centre and 1 point on a share nine times in ten, but another choice of orbitals often changes a share by 10 to 60% of itself, and typically moves a centre by 0.1 eV, or by 0.3 for an early metal's d and 0.7 for a metal's p."}, "notes": ["Our DFT code projects the states on free atoms' orbitals, made orthogonal by Löwdin's method, and our own script averages over energy, so counts and shares are approximate.", "A shell's centre is the mean energy of the middle 80% of its filled states, over all its element's atoms, and its marks are the means around their 10% and 90% points. Its count includes its share of the bonds, so a formally empty shell has one too.", "Energies are from the Fermi level, and states are counted down to −17 eV. A shell may have gaps between its marks, so its centre is a mean and needn't be a level. Weight in a distant band can pull a mark far out, and the centre too.", "Densities of states are of both spins, and are converged to about 5%, except beside narrow peaks and in dips. Those at the Fermi level are averaged over about 0.1 eV, so beside a steep edge they take in its tail.", "The rest of the states lies in shells that aren't named, such as most elements' outer s, or in no orbital, as between the atoms. Most metals' empty p shells aren't projected on, so their neighbours' counts and shares take in part of that weight.", "The remaining notes are on the crystal's structure and ground state.", "r²SCAN puts the magnetic metals Cr, Fe and Co too low in energy beside many of their compounds, so one that has been made can seem unstable, most of all where that element is among its competing phases."], "structure": {"cell": {"a": 4.713, "c": 7.728}, "sites": [["V", "1a", 0, 0, 0], ["V", "1a", 0, 0, 0.3826], ["V", "1b", "1/3", "2/3", 0.5018], ["Cr", "1c", "2/3", "1/3", 0.4413], ["Cr", "1c", "2/3", "1/3", 0.944], ["Cr", "3d", 0.4951, 0.5049, 0.1929], ["Cr", "3d", 0.8368, 0.1632, 0.6905], ["Al", "1b", "1/3", "2/3", 0.8775]], "relaxed_in": "r²SCAN", "starting_structure": "a guess, made by putting other elements into a known structure and scaling its cell"}, "values": {"filled_shells": {"V 3d": {"electrons_per_atom": 3.8, "centre_eV": -1.71, "lower_mark_eV": -3.6, "upper_mark_eV": -0.5}, "Cr 3d": {"electrons_per_atom": 5.2, "centre_eV": -2.11, "lower_mark_eV": -3.9, "upper_mark_eV": -0.6}, "Al 3p": {"electrons_per_atom": 2.4, "centre_eV": -3.31, "lower_mark_eV": -5.3, "upper_mark_eV": -1.3}}, "states_at_the_fermi_level_per_eV_per_atom": 0.61, "mean_states_per_eV_per_atom_in_ranges_from_the_fermi_level": {"−1.5 to 0 eV": 1.16, "−0.3 to 0 eV": 0.69, "0 to 0.3 eV": 0.76, "0 to 1.5 eV": 1.12}, "shares_at_the_fermi_level_percent": {"Cr 3d": 66, "V 3d": 24, "Al 3p": 1, "the rest": 8}, "states_at_the_fermi_level_per_eV_per_atom_of_its_element": {"V 3d": 0.59, "Cr 3d": 0.6, "Al 3p": 0.071}}, "ground_state": {"method": "r²SCAN", "program": "our DFT code", "energy_above_hull_meV_per_atom": 290, "magnetic_order": "none"}, "notes_on_the_results": {"notes": ["Within 1.5 eV of the Fermi level the density of states, per eV and atom and averaged over about 0.1 eV, is highest (2.06) at the lower end of that range. Within 1.5 eV of the Fermi level it is lowest (0.58) at +0.05 eV."]}, "run_times": {"this_property": ["Our DFT code, r²SCAN single point with density of states (12 atoms, 405 k-points, 2,304-point k-mesh for the density of states): 46 s on 16 vCPUs (AMD EPYC)."]}}